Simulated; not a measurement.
{"formula": "TlBa3Br7", "space_group": "Cmcm", "property": "relaxed structure and formation energy", "method": {"name": "r²SCAN+rVV10", "program": "our DFT code"}, "notes": ["A learned potential took the relaxation's first steps, and DFT finished it. No distortion of lower symmetry was looked for, except any that an order of spins or orbitals brings, so the crystal may be unstable against one.", "The values with spin–orbit coupling rest on a further run, with no atom moved. All the others leave it out. In our tests on six compounds, our DFT code and VASP differed by 0.01 eV per atom on average in the coupling's effect on the formation energy.", "The hull is built from a list of measured and predicted phases of these elements, in the same method. Most of those were relaxed by a learned potential and then loosely by DFT, which in a few left the potential's cell as it was.", "Without spin–orbit coupling, which lowers free atoms of Tl, Pb, Bi and Po, the cohesive energy is too high.", "A label such as Ba1 counts that element's sites, in the structure's order.", "Our list of phases has no other structure of this formula, so none was compared.", "Without spin–orbit coupling, the gap in r²SCAN+rVV10 of a halide of Tl or Pb is typically about 10% too narrow.", "With spin–orbit coupling a gap in r²SCAN+rVV10 is usually too narrow, so it needn't be nearer the real one than the gap without."], "values": {"formation_energy_eV_per_atom": -2.176, "energy_above_hull_meV_per_atom": 89, "cohesive_energy_eV_per_atom": 3.94, "band_gap_eV": 3.9, "gap_is_direct": false, "least_direct_gap_eV": 3.93, "density_g_per_cm3": 4.39, "volume_Å3_per_atom": 40.46, "magnetic_order": "none", "formation_energy_with_spin_orbit_eV_per_atom": -2.157, "band_gap_with_spin_orbit_eV": 3.73, "least_direct_gap_with_spin_orbit_eV": 3.77, "dimensions_of_bonding": 3, "is_polar": false, "nearest_neighbours_Å": {"Ba–Br": 3.16, "Tl–Br": 3.17}, "neighbours": {"Tl": "6 Br (2 at 3.17 and 4 at 3.32 Å)", "Ba1": "8 Br (2 at 3.27 and 6 at 3.39 Å) [BaBr₈ cube]", "Ba2": "7 Br at 3.16 to 3.32 Å", "Br1": "2 Ba at 3.16 Å and 2 Tl at 3.17 Å", "Br2": "4 Ba (2 at 3.27 and 2 at 3.29 Å)", "Br3": "4 Ba (2 at 3.32 and 2 at 3.39 Å)", "Br4": "3 Ba (1 at 3.26, 1 at 3.31 and 1 at 3.39 Å) and 1 Tl at 3.32 Å"}, "lowest_mixture_of_other_formulas": [{"formula": "BaBr2", "space_group": "Pnma", "share_of_atoms": 0.818, "formation_energy_eV_per_atom": -2.556, "structure_is_from": "the Materials Project"}, {"formula": "TlBr", "space_group": "Pm-3m", "share_of_atoms": 0.182, "formation_energy_eV_per_atom": -0.954, "structure_is_from": "the Materials Project"}], "energy_above_that_mixture_meV_per_atom": 89}, "structure": {"cell": {"a": 11.067, "b": 15.204, "c": 10.579}, "sites": [["Tl", "4a", 0, 0, 0], ["Ba", "4b", 0, 0.5, 0], ["Ba", "8g", 0.2308, 0.2366, 0.25], ["Br", "4c", 0, 0.1148, 0.25], ["Br", "4c", 0, 0.3733, 0.25], ["Br", "4c", 0, 0.6396, 0.25], ["Br", "16h", 0.246, 0.1241, 0.5171]], "relaxed_in": "r²SCAN+rVV10", "before_relaxation": {"source": "a calculated one from the Alexandria database", "space_group": "Cmcm", "cell": {"a": 11.268, "b": 15.492, "c": 10.757}, "sites": [["Tl", "4a", 0, 0, 0], ["Ba", "4b", 0, 0.5, 0], ["Ba", "8g", 0.2298, 0.2365, 0.25], ["Br", "4c", 0, 0.1152, 0.25], ["Br", "4c", 0, 0.3738, 0.25], ["Br", "4c", 0, 0.64, 0.25], ["Br", "16h", 0.2466, 0.1247, 0.5173]]}}, "notes_on_the_results": {"notes": ["Through its 6 Br, Tl shares edges with 6 Ba, and corners with 2 Tl (Tl–Br–Tl 113°) and 4 Ba. Through its 8 Br, Ba1 shares edges with 2 Tl and 10 Ba. Through its 7 Br, Ba2 shares edges with 2 Tl and 7 Ba, and corners with 2 Tl and 1 Ba.", "The formation energy is relative to hcp Tl, bcc Ba and solid Br₂.", "No moments survive from a start with parallel spins.", "The band gap is indirect, from a point near k = (0, 0.5, 0) to Γ. At their nearest, the two edges' k-points lie 0.21 Å⁻¹ apart. The least direct gap lies at Γ. Here k is in the reciprocal axes of the conventional cell."], "on_the_method": {"known_error": "On compounds with a large volume per atom in our tests, it missed measured formation enthalpies by 0.06 eV per atom and volumes by 1.7% on average. Its competing phases and elements may have used any of our builds. Put on one zero, their energies agreed within 0.13 meV per atom in nine of ten, but about one magnetic run in fifty ended in another state."}}, "run_times": {"relaxation_and_ground_state": ["The learned potential PET-MAD, first guess at the structure, which DFT may not use (22 atoms): 10 s on 4 vCPUs (AMD EPYC).", "Our DFT code, r²SCAN+rVV10 single point (22 atoms, 16 k-points, spin-polarised): 21 s on 16 vCPUs (Intel Xeon).", "Our DFT code, r²SCAN+rVV10 single point (22 atoms, 8 k-points): 32 s on 4 vCPUs (Intel Xeon).", "Our DFT code, r²SCAN+rVV10 relaxation, 2 runs (22 atoms): 7 s (48 k-points, 2 steps) and 19 s (16 k-points, 5 steps) on 16 vCPUs.", "Our DFT code, r²SCAN+rVV10 single point with band energies, 2 runs (22 atoms, 16 k-points): 31 s (bands at 16 k-points) and 38 s (bands at 37 k-points) on 16 vCPUs (Intel Xeon).", "Our DFT code, r²SCAN+rVV10+SOC single point with band energies, 2 runs (22 atoms, 8 k-points): 32 s (bands at 9 k-points) and 53 s (with a search for the band edges over many further k-points) on 16 vCPUs (Intel Xeon).", "Together these used 56 vCPU-minutes."]}}